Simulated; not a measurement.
{"formula": "FrHgPuSe3", "space_group": "Cmcm", "property": "relaxed structure and formation energy", "method": {"name": "r²SCAN+rVV10", "program": "dft", "known_error": "On compounds of Pa to Cm in our tests, with or without rVV10, it missed over 50 measured formation enthalpies by 0.07 to 0.08 eV per atom and 147 volumes by 2.2% on average."}, "notes": ["DFT took every step of the relaxation. No distortion of lower symmetry was looked for, except any that an order of spins or orbitals brings, so the crystal may be unstable against one.", "The values with spin–orbit coupling rest on a further run, with no atom moved and the spins started along c. All the others leave it out. With Pa to Cm we haven't tested the coupling's effect on the formation energy against measurement, and it can differ much between functionals and between programs.", "The hull is built from a list of measured and predicted phases of these elements, in the same method. Most of those were relaxed by a learned potential and then loosely by DFT, which in a few left the potential's cell as it was.", "The density takes Pu's mass number as 244.", "A label such as Se1 counts that element's sites, in the structure's order.", "Our list of phases has no other structure of this formula, so none was compared.", "Nearly all the compounds of Fr from which the hull is built are copies of like elements' compounds, so a missing competing phase is likelier than usual.", "A partly filled 5f shell has several states in r²SCAN, and a calculation can end in one that is up to 0.1 eV per atom above the lowest, with another gap and another ranking of the magnetic orders.", "The moments on plutonium are the spins alone, without the orbital moment, which opposes the spin and is usually as large or larger. The real moments on plutonium, and their order, may be quite different, or they may vanish. With five 5f electrons plutonium's real moment is about 1 μB at most, and with six it is zero, so a larger spin here doesn't mean a larger real moment.", "Francium and plutonium have no stable isotopes, so this crystal is radioactive.", "r²SCAN+rVV10 can choose the wrong magnetic order, or give one to a crystal that really has none."], "caution": "Some of these results are doubtful; see the notes after them.", "values": {"formation_energy_eV_per_atom": -1.325, "energy_above_hull_meV_per_atom": 0, "band_gap_eV": 0.61, "gap_is_direct": false, "least_direct_gap_eV": 0.76, "density_g_per_cm3": 7.71, "volume_Å3_per_atom": 32.47, "magnetic_order": "ferromagnetic", "kind_of_order_is_decided_in_this_method": false, "net_moment_μB_per_formula_unit": 5.0, "formation_energy_with_spin_orbit_eV_per_atom": -1.316, "band_gap_with_spin_orbit_eV": 0.61, "dimensions_of_bonding": 3, "is_polar": false, "nearest_neighbours_Å": {"Hg–Se": 2.6, "Pu–Se": 2.95, "Fr–Se": 3.66}, "neighbours": {"Fr": "8 Se (2 at 3.66, 2 at 3.83 and 4 at 3.85 Å)", "Hg": "4 Se (2 at 2.60 and 2 at 2.76 Å) [HgSe₄ tetrahedron, angles 103 to 125°]", "Pu": "6 Se (4 at 2.95 and 2 at 2.96 Å) [PuSe₆ octahedron, angles 86 to 94°]", "Se1": "2 Hg at 2.76 Å, 2 Pu at 2.96 Å and 2 Fr at 3.66 Å", "Se2": "1 Hg at 2.60 Å, 2 Pu at 2.95 Å and 3 Fr (1 at 3.83 and 2 at 3.85 Å)"}, "shortest_distances_of_other_pairs_Å": {"Hg–Pu": 3.62}, "lowest_mixture_of_other_formulas": [{"formula": "Fr2Hg3Se4", "space_group": "Ibam", "share_of_atoms": 0.5, "formation_energy_eV_per_atom": -0.727, "structure_is_by_analogy": true}, {"formula": "Pu2Se3", "space_group": "Pnma", "share_of_atoms": 0.278, "formation_energy_eV_per_atom": -1.929, "structure_is_from": "the Materials Project"}, {"formula": "FrPuSe2", "space_group": "P6_3/mmc", "share_of_atoms": 0.222, "formation_energy_eV_per_atom": -1.785, "structure_is_by_analogy": true}], "energy_above_that_mixture_meV_per_atom": -29}, "structure": {"cell": {"a": 4.324, "b": 16.094, "c": 11.197}, "sites": [["Fr", "4c", 0, 0.257, 0.25], ["Hg", "4c", 0, 0.5473, 0.25], ["Pu", "4a", 0, 0, 0], ["Se", "4c", 0, 0.9406, 0.25], ["Se", "8f", 0, 0.3787, 0.5436]], "relaxed_in": "r²SCAN+rVV10", "before_relaxation": {"source": "a guess, made by putting other elements into another crystal's structure, with its cell estimated from like compounds, by learned potentials and a fit to DFT's volumes", "space_group": "Cmcm", "cell": {"a": 4.439, "b": 16.26, "c": 11.272}, "sites": [["Fr", "4c", 0, 0.2545, 0.25], ["Hg", "4c", 0, 0.5418, 0.25], ["Pu", "4a", 0, 0, 0], ["Se", "4c", 0, 0.9379, 0.25], ["Se", "8f", 0, 0.38, 0.5454]]}}, "notes_on_the_results": {"notes": ["Through its 4 Se, Hg shares edges with 4 Pu, and corners with 2 Hg (Hg–Se–Hg 103°). Through its 6 Se, Pu shares edges with 4 Hg and 2 Pu, and corners with 2 Pu (Pu–Se–Pu 142°). That count leaves out Fr.", "The formation energy is relative to bcc Fr (a calculated form, as the solid has never been made), solid Hg, distorted δ-Pu (not its usual form, antiferromagnetic in r²SCAN+rVV10, unlike the real metal) and trigonal Se.", "The relaxed crystal is itself among the listed phases, one built by analogy with a form of CsCeHgSe₃.", "The magnetic order is undecided, since the lowest states are too close to rank with confidence.", "The band gap is indirect, from Γ to a point near k = (0.45, 0, 0). Both edges of the gap belong to the majority spin. The least direct gap within one spin lies at Γ. r²SCAN puts the filled 5f levels of plutonium too high and the empty ones too low, so the real gap may be much wider than r²SCAN's. Here k is in the reciprocal axes of the conventional cell.", "Spin–orbit coupling changes the gap by at most a third, and on average narrows the direct gaps by under a third of the least one, so the bands are taken not to be inverted by it."]}, "run_times": {"relaxation_and_ground_state": ["r²SCAN+rVV10 single point (12 atoms, 24 k-points, spin-polarised): 3.4 min on 4 vCPUs (Intel Xeon).", "r²SCAN+rVV10 single point, 14 runs (spin-polarised): from 33 s (12 atoms, 80 k-points, light settings) to 2.8 min (12 atoms, 160 k-points) on 16 vCPUs (Intel Xeon), summing to 23 min.", "r²SCAN+rVV10 relaxation (12 atoms, 81 k-points, spin-polarised, 8 steps): 4.5 min on 16 vCPUs (Intel Xeon).", "r²SCAN+rVV10 single point with band energies, 3 runs (12 atoms, spin-polarised): from 65 s (48 k-points, bands at 12 k-points) to 2.9 min (120 k-points, bands at 71 k-points) on 16 vCPUs (Intel Xeon), summing to 6.3 min.", "r²SCAN+rVV10+SOC single point with band energies, 2 runs (12 atoms, 48 k-points): 6.0 min (bands at 12 k-points) and 24 min (with a search for the band edges over many further k-points) on 16 vCPUs (Intel Xeon).", "Together these used 17 vCPU-hours."]}}